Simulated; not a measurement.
{"formula": "LaSbO4", "space_group": "P2_1/c", "property": "point defect", "of": {"defect": "W on Sb's site"}, "method": {"name": "DD-RSH-CAM supercell at one k-point, with the atoms held where r²SCAN left them after a search in PBEsol, and corrected for its size", "program": "Our DFT code for the hybrid's energies, with VASP 6.6.1 for the search and the defect's orbitals, our DFT code for the band gap and the permittivities, and pydefect 0.10.1 for the correction", "known_error": "Seventeen donors' levels were 0.19 eV from measured ones on average, but the six deeper than 0.1 eV were 0.4 off and the worst 1.7. Those checks against measurement, and any on this hybrid's levels in the notes, took its energies from VASP, and weren't repeated with our DFT code's, which are used here."}, "notes": ["Charges from +1 to −1 were calculated, in a supercell of 96 atoms whose images lie 10.8 Å apart. There, at one mean-value k-point, away from Γ, VASP relaxed eleven defect structures with PBEsol, and then, with r²SCAN, the best at each charge that the defect held. A relaxation stops, often at its first step in the second functional, once it is predicted to gain under 4 meV more in the first or 8 meV in the second, and that gain is counted. One that runs out of steps may have up to 50 meV left. The size correction (after Kumagai and Oba) uses a static permittivity of 12.4 to 18.3 by axis.", "Where W has a partly filled d or f shell, its levels are less sure, since its structures and spins come from semilocal functionals, and a hybrid too can misplace such a shell.", "Each charge's spin was chosen at a k-point that splits degenerate levels, and in PBEsol unless another came close there, so a higher one may be the true one. Only the nearest neighbours are listed, so longer bonds may be left out.", "In our tests on nine oxides of Zn, Cd or main-group metals, DD-RSH-CAM's gap was always wider than the measured one, by 0.7 eV on average. So this gap may be too wide, and levels may lie nearer one edge or both than is given.", "Spin–orbit coupling is left out, though it is strong in the 5d shell of W, so any level or spin that involves that shell is less sure.", "The remaining notes are on the crystal's structure and ground state.", "The gap in r²SCAN is typically 20 to 30% too narrow, by our tests."], "caution": "Some of these results are doubtful; see the notes after them.", "structure": {"cell": {"a": 5.421, "b": 5.095, "c": 13.672, "beta": 109.52}, "sites": [["La", "4e", 0.1553, 0.1994, 0.1638], ["Sb", "4e", 0.4189, 0.2485, 0.4306], ["O", "4e", 0.0877, 0.1244, 0.333], ["O", "4e", 0.2563, 0.5638, 0.4722], ["O", "4e", 0.3632, 0.0714, 0.5552], ["O", "4e", 0.4948, 0.1045, 0.8136]], "relaxed_in": "r²SCAN", "starting_structure": "a calculated one from the Materials Project"}, "values": {"host_band_gap_eV": 6.55, "stable_charges": [1, 0, -1], "transition_levels": [{"charges": "+1/0", "above_valence_band_eV": 4.8, "below_conduction_band_eV": 1.75}, {"charges": "0/-1", "above_valence_band_eV": 5.81, "below_conduction_band_eV": 0.75}]}, "ground_state": {"method": "r²SCAN", "program": "our DFT code", "energy_above_hull_meV_per_atom": 0, "magnetic_order": "none"}, "notes_on_the_results": {"notes": ["VASP then ran DD-RSH-CAM on three of the defect's structures and on the perfect cell, with the atoms held. Those are the states that were stable in r²SCAN or might become so, with any other spin that lay lowest in PBEsol but that neither of the two could hold, and the hybrid hasn't tested any other charge. The valence-band top is the perfect cell's highest level, moved by r²SCAN's step from its k-point to the true top, and the gap of 6.6 eV is DD-RSH-CAM's by our DFT code. These values leave out spin–orbit coupling, which hardly changes the ground state's gap. DD-RSH-CAM's share of exact exchange falls from 100% at short range to 27% at long range, which is the inverse of the crystal's electronic permittivity, and is half way between at 0.3 Å. Our DFT code then ran each of VASP's DD-RSH-CAM supercells again, with its own PAW files, starting from VASP's spins, and sought no other spin. The hybrid's energies and forces, the potentials for its size corrections and the perfect cell's levels are all our DFT code's. VASP's runs give only the shapes and heights of the defect's orbitals, which decide whether a state counts, and the atoms' shares of the spin.", "As the Fermi level rises through the gap, the defect's charge goes from +1 to 0, then −1. (+1/0) lies 4.80 eV above the valence-band top and 1.75 eV below the conduction-band bottom. (0/−1) lies 5.81 eV above the valence-band top and 0.75 eV below the conduction-band bottom.", "Counting from the valence-band top, the study from r²SCAN's energies, in HSE06's gap of 5.0 eV, has (+1/0) at 3.89 eV; (0/−1) at 4.03 eV. That puts (+1/0) 1.07 eV and (0/−1) 0.93 eV below HSE06's conduction-band bottom. That study's figures are by VASP.", "At a charge of +1, it has 6 O at 1.82 to 2.10 Å, where Sb had 6 O at 1.93 to 2.05 Å. At a charge of 0, with one unpaired electron and 81% of the atoms' spin on one W, it has 6 O at 1.84 to 2.09 Å, where Sb had 6 O at 1.93 to 2.05 Å. At a charge of −1, it has 6 O at 1.85 to 2.15 Å, where Sb had 6 O at 1.93 to 2.05 Å.", "At a charge of −1, DD-RSH-CAM leaves a force of 1.3 eV/Å, net of any in the perfect cell, on an atom, so that state might gain up to some tenths of an eV by relaxing.", "The remaining notes are on the crystal's structure and ground state.", "Only estimates put some other structures of this formula higher, so one may still be lower. They rest partly on a stored DFT result in ABINIT's r²SCAN, shifted by a fit to the scale of our DFT code's r²SCAN, and partly on a structure that a learned potential relaxed, and DFT didn't."]}, "run_times": {"this_property": ["Our DFT code, r²SCAN DFPT permittivity and Born charges with their ground state (24 atoms, 32 k-points, further k-points of its own for the field's response): 30 s on 16 vCPUs (AMD EPYC).", "Our DFT code, RPA@r²SCAN dielectric matrix at one q-point with its ground state (24 atoms, 4 k-points, 1,485 empty bands, 150 eV screening cutoff): 75 s on 16 vCPUs (AMD EPYC).", "Our DFT code, DD-RSH-CAM single point (24 atoms, 18 k-points): 2.1 min on 16 vCPUs (AMD EPYC).", "Our DFT code, r²SCAN single point (24 atoms, 32 k-points): 17 s on 4 vCPUs (AMD EPYC).", "Our DFT code, HSE06 single point (24 atoms, 18 k-points): 1.7 min on 16 vCPUs (AMD EPYC).", "Our DFT code, r²SCAN single point with band energies (24 atoms, 60 k-points, bands at 4 k-points): 11 s on 16 vCPUs (AMD EPYC).", "Our DFT code, r²SCAN DFPT Γ-point phonons, permittivity and Born charges with their ground state (24 atoms, 32 k-points, further k-points of its own for the field's response): 80 s on 16 vCPUs (AMD EPYC).", "pydefect, finite-size charge corrections, 14 runs: 2 to 3 s each on 4 vCPUs (AMD EPYC), summing to 36 s.", "Our DFT code, DD-RSH-CAM single point of a supercell, 4 runs (96 atoms, 1 k-point): from 6.2 min to 23 min (spin-polarised) on 4 vCPUs (Intel Xeon), summing to 43 min.", "Its runs, timed or not, include those on the perfect crystal, and the semilocal search for the defect's structures."]}}